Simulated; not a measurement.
{"formula": "RbK4Np3O12", "space_group": "I4/mmm", "property": "Bader charges", "method": {"name": "r²SCAN+U (U = 1 eV on Np), with Bader's analysis of the density", "program": "our DFT code", "known_error": "In our tests on over 100 crystals, our DFT code's and VASP's mean charges of an element differed by 0.01 e in the median, and by about 0.3 e at most, in perchlorates, where our DFT code's match a calculation with all the electrons."}, "notes": ["Sites are numbered by element in the order of the structure's list, and are given only where an element's atoms differ by 0.05 e or more.", "A Bader charge is not an oxidation state: in a salt it's usually smaller, and in an alloy it also counts how the atoms share the space.", "Our own script averages the atoms' charges, and gives any maximum of the density on a bond between two like atoms of a non-metal or metalloid to those atoms.", "The values leave out spin–orbit coupling.", "The remaining notes are on the crystal's structure and ground state.", "The ground state's moments on neptunium are the spins alone, without the orbital moments that spin–orbit coupling brings. The real moments on neptunium, and their order, may be quite different, or they may vanish.", "With spin–orbit coupling a gap in r²SCAN+U is usually too narrow, so it needn't be nearer the real one than the gap without.", "r²SCAN+U can choose the wrong magnetic order, or give one to a crystal that really has none.", "With a U, an order of the f orbitals can distort a crystal far more than it really does."], "structure": {"cell": {"a": 8.778, "c": 8.763}, "sites": [["Rb", "2a", 0, 0, 0], ["K", "8f", 0.25, 0.25, 0.25], ["Np", "2b", 0, 0, 0.5], ["Np", "4c", 0, 0.5, 0], ["O", "4d", 0, 0.5, 0.25], ["O", "4e", 0, 0, 0.2909], ["O", "8i", 0.2913, 0, 0], ["O", "8j", 0.2578, 0.5, 0]], "relaxed_in": "r²SCAN+U (U = 1 eV on Np)", "starting_structure": "a calculated one from the Alexandria database"}, "values": {"mean_charges_e": {"Rb": 0.87, "K": 0.88, "Np": 2.87, "O": -1.08}, "charges_of_unlike_sites_e": {"Np1": 2.95, "Np2": 2.83, "O1": -1.18, "O2": -0.97, "O3": -1.03, "O4": -1.15}, "mean_basin_volumes_Å3": {"Rb": 21.1, "K": 20.0, "Np": 14.0, "O": 16.2}}, "ground_state": {"method": "r²SCAN+U", "program": "our DFT code", "energy_above_hull_meV_per_atom": 38, "magnetic_order": "antiferromagnetic"}, "notes_on_the_results": {"notes": ["The remaining notes are on the crystal's structure and ground state.", "The crystal's relaxation began in space group Im-3m with 20 atoms in the primitive cell, and didn't keep that symmetry."]}, "run_times": {"this_property": ["Our DFT code, r²SCAN+U single point with Bader charges (20 atoms, 5×5×5 k-mesh, spin-polarised): 65 s on 16 vCPUs (Intel Xeon)."]}}